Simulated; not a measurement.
{"material": "amorphous SiO₂/largely crystalline HfO₂ with an oxide layer of 75% Ta and 25% Ba", "family": "dipole layers between amorphous silica and largely crystalline hafnia", "design": {"dopant": "Ta", "codopant": "Ba", "share": 25}, "added_cations_1e14_per_cm2": {"Ba": 1.81, "Ta": 5.44}, "method": "Learned potentials made this structure. NEP89 quenched the two films, and PET-MAD relaxed them, and then, with every mass set to 25 u, melted the middle of the stack at 5000 K, held it at 3200 K for 4.5 ps, cooled it to 1400 K in 9 ps and then to 100 K, and relaxed it. r²SCAN at 500 eV (PAW, Γ point, dipole correction) then relaxed it for up to 12 steps, towards 0.12 eV/Å. Atoms tagged 0 stayed where the potentials put them, and those tagged 2 moved as one body. The undoped stacks' and crystalline oxides' values were calculated beforehand in the DFT code, with the same PAW files. A threshold shift is the vacuum step of a blank, which is the same stack with a layer of HfO₂, less this stack's.", "check_against_measurements": "This method missed its check: for six elements, differences between mean shifts were 0.32 V off, where 0.25 was allowed and predicting no change gives 0.44. That supports a large change's direction, and not its size. The other quantities are unchecked. No measured shift was compared for Ba.", "limits": "There is no silicon channel, gate metal or fixed charge, and the layer was put at the interface by hand. The potentials have no explicit long-range electrostatics. PET-MAD's energies favour large dipoles more than r²SCAN's do, so it probably exaggerates differences between layers. The slab's free faces can set its gap. The melt's height is fixed by an assumed volume for each oxide, which the added thickness mostly repeats.", "note": "This is one small glass. Its step scatters from glass to glass by 0.6 to 1.2 V, depending on the layer, so only the mean of many is a prediction. A state's shares are as the DFT code divides it among the atoms, and another division would give other shares.", "zero_of_the_shifts": "The blank only adds HfO₂ to HfO₂, which should shift nothing, yet its vacuum step lies 0.26 ± 0.05 V from that of the stack with no layer, for an unknown cause. So the zero of these shifts is unsure by about that much, and those from the blank were mostly more negative than the measured ones.", "threshold_shift_of_all_cells_V": {"mean": -0.51, "standard_error": 0.082, "cells": 127, "mean_from_the_stack_with_no_layer": -0.246}, "r2SCAN": {"vacuum_step_hafnia_less_silica_eV": -1.214, "slab_gap_eV": 3.59, "highest_filled_state_shares": {"O": 0.94, "Si": 0.0, "Hf": 0.05, "Ta": 0.01, "Ba": 0.0}, "lowest_empty_state_shares": {"O": 0.35, "Si": 0.01, "Hf": 0.06, "Ta": 0.57, "Ba": 0.0}, "threshold_shift_V": 0.187, "largest_force_left_eV_per_angstrom": 0.08, "dopants": {"Ba": {"effective_coordination_number": 5.74, "oxygen_bond_angstrom": 2.778, "share_of_its_oxygens_on_Si": 0.4, "share_of_its_oxygens_on_Hf": 0.3}, "Ta": {"effective_coordination_number": 4.54, "oxygen_bond_angstrom": 1.909, "share_of_its_oxygens_on_Si": 0.24, "share_of_its_oxygens_on_Hf": 0.52}}, "Si_O_Si_bridges": 43, "oxygens_on_one_Si": 10, "O_O_bonds": 0}, "structure_from_the_learned_potentials": {"cell_angstrom": [10.5, 10.5, 30.0], "elements": "O Si O Si O O O O O O Si O Si O O O O Si O Si O O O Si O O Si O O O O Si Si Si O O Si O Si O O O O O O O Si Si Si O Si O Si Si O Si O O O O Si O Si Si O O O O O O Si O O Hf O O O O O O O Hf O O Hf O O Hf Hf Hf Hf O O O O O Hf O O O O O Hf O Hf Hf Hf O Hf O Hf Hf O O O Hf O Hf Hf O O O O Hf O O O O O O Hf O O Hf O O Hf O O Hf Hf O O O O O Ta O Ta Ta O Ba O O Ta O O Ba O O O O O Ta O O Ta O O", "tags": "1000110001011011010110111001100111110001110011100010011110000100000001001121121222111222111222112121122121211221121121122122122221122211211222111111111111111111111111111", "positions_angstrom": [[1.843, 2.616, 10.622], [8.499, 0.38, 6.564], [6.005, 5.307, 8.156], [9.253, 5.872, 7.099], [6.211, 4.882, 12.072], [7.065, 3.687, 9.879], [2.183, 1.842, 8.345], [8.112, 10.235, 8.007], [0.698, 2.908, 6.424], [5.893, 9.347, 9.761], [9.8, 2.844, 7.272], [0.186, 6.325, 10.416], [1.005, 1.736, 9.483], [5.594, 0.103, 7.538], [3.957, 3.315, 12.196], [8.942, 2.808, 11.408], [1.512, 9.627, 8.013], [5.493, 8.938, 11.323], [10.091, 1.973, 8.608], [9.336, 7.11, 9.983], [4.33, 3.802, 9.771], [7.318, 10.379, 5.552], [7.137, 1.1, 9.794], [5.54, 3.511, 12.638], [3.925, 9.096, 11.913], [7.854, 5.862, 6.267], [1.434, 7.113, 6.25], [9.231, 10.46, 12.297], [2.633, 8.244, 9.974], [1.994, 0.681, 5.984], [9.397, 4.352, 7.638], [10.306, 9.865, 11.268], [1.137, 2.034, 15.681], [3.119, 3.632, 10.821], [0.518, 4.827, 12.575], [5.721, 7.335, 11.428], [5.011, 2.874, 6.349], [5.503, 6.865, 6.049], [4.252, 7.87, 6.057], [6.419, 9.752, 12.323], [2.694, 1.64, 15.378], [0.483, 0.462, 10.286], [9.069, 6.907, 8.362], [4.816, 9.271, 5.341], [9.604, 8.668, 10.372], [2.056, 7.018, 12.296], [6.895, 6.359, 11.941], [2.5, 8.381, 8.405], [2.096, 2.129, 6.74], [8.59, 2.023, 6.542], [2.464, 8.452, 11.567], [5.71, 4.23, 5.768], [5.738, 3.947, 9.032], [1.238, 5.794, 11.51], [8.114, 6.466, 10.862], [7.497, 2.377, 10.721], [2.446, 5.08, 10.746], [1.685, 7.072, 7.869], [0.053, 6.23, 6.131], [9.991, 10.393, 6.258], [1.025, 9.971, 6.483], [5.594, 3.449, 14.218], [6.66, 10.376, 8.72], [6.28, 5.552, 6.555], [3.852, 8.416, 7.524], [5.303, 1.534, 5.467], [3.381, 3.003, 6.315], [5.571, 2.79, 7.894], [1.128, 8.597, 5.655], [0.563, 2.81, 14.36], [5.718, 0.02, 5.914], [2.946, 6.941, 5.564], [2.924, 0.082, 18.922], [6.64, 0.069, 16.666], [6.405, 9.218, 22.839], [10.246, 5.216, 18.716], [8.165, 0.002, 21.055], [6.402, 3.971, 22.841], [8.965, 4.809, 14.174], [8.155, 3.645, 24.652], [8.154, 8.896, 24.652], [4.652, 5.085, 23.134], [8.288, 9.41, 17.429], [1.26, 0.105, 21.029], [9.834, 1.415, 20.538], [9.903, 9.219, 22.836], [1.161, 1.202, 24.599], [8.153, 10.334, 23.126], [9.876, 6.205, 20.492], [3.069, 1.392, 20.568], [4.615, 2.281, 15.564], [9.906, 1.244, 22.645], [4.655, 1.202, 24.598], [2.901, 3.972, 22.841], [5.247, 9.136, 17.252], [7.835, 1.77, 16.78], [4.655, 10.332, 23.127], [4.641, 0.031, 20.969], [1.152, 3.642, 24.659], [6.536, 0.249, 19.0], [8.089, 5.299, 21.011], [6.404, 6.495, 22.649], [2.903, 7.748, 24.231], [6.178, 8.327, 20.086], [2.903, 2.496, 24.226], [1.291, 9.307, 19.374], [9.904, 2.498, 24.227], [1.367, 2.529, 20.023], [7.566, 0.387, 13.457], [1.149, 8.896, 24.653], [1.154, 5.083, 23.134], [8.063, 9.322, 19.415], [5.085, 1.326, 17.139], [2.906, 1.249, 22.639], [8.235, 2.475, 20.907], [2.776, 6.311, 20.44], [4.649, 3.643, 24.655], [6.44, 6.37, 20.395], [4.738, 9.431, 19.172], [9.907, 3.968, 22.84], [8.146, 1.206, 24.596], [8.032, 4.734, 16.643], [1.16, 6.455, 24.603], [1.152, 10.335, 23.126], [5.594, 6.05, 18.571], [2.908, 6.498, 22.647], [2.902, 9.223, 22.844], [9.903, 6.494, 22.649], [8.155, 6.454, 24.604], [6.754, 3.184, 18.949], [6.434, 1.725, 20.508], [6.402, 1.245, 22.64], [4.655, 8.892, 24.652], [6.404, 7.746, 24.231], [1.167, 3.196, 16.898], [1.141, 5.127, 21.003], [9.904, 7.751, 24.228], [4.619, 5.639, 20.998], [0.897, 7.6, 20.334], [6.402, 2.497, 24.224], [8.156, 5.084, 23.132], [4.654, 6.452, 24.608], [5.894, 0.691, 14.806], [4.6, 2.581, 20.514], [4.36, 4.054, 16.55], [7.41, 6.751, 13.432], [7.853, 6.072, 15.194], [2.563, 5.022, 18.808], [1.057, 3.886, 18.702], [8.142, 3.227, 17.801], [3.254, 8.04, 19.483], [1.001, 6.064, 15.061], [9.729, 2.678, 18.739], [0.564, 8.645, 14.86], [9.627, 3.359, 13.194], [6.044, 6.392, 15.748], [8.256, 9.96, 15.057], [3.002, 9.421, 15.897], [9.937, 10.271, 19.327], [0.708, 8.903, 17.478], [9.047, 7.293, 15.807], [8.505, 7.417, 19.707], [8.453, 2.175, 13.924], [9.919, 9.387, 16.064], [0.275, 0.696, 16.023], [1.192, 9.341, 11.994], [4.705, 5.818, 16.934], [3.225, 6.771, 16.384], [6.456, 2.252, 12.021]]}, "structure_after_r2SCAN": {"cell_angstrom": [10.5, 10.5, 30.0], "elements": "O Si O Si O O O O O O Si O Si O O O O Si O Si O O O Si O O Si O O O O Si Si Si O O Si O Si O O O O O O O Si Si Si O Si O Si Si O Si O O O O Si O Si Si O O O O O O Si O O Hf O O O O O O O Hf O O Hf O O Hf Hf Hf Hf O O O O O Hf O O O O O Hf O Hf Hf Hf O Hf O Hf Hf O O O Hf O Hf Hf O O O O Hf O O O O O O Hf O O Hf O O Hf O O Hf Hf O O O O O Ta O Ta Ta O Ba O O Ta O O Ba O O O O O Ta O O Ta O O", "tags": "1000110001011011010110111001100111110001110011100010011110000100000001001121121222111222111222112121122121211221121121122122122221122211211222111111111111111111111111111", "positions_angstrom": [[1.844, 2.611, 10.621], [8.499, 0.38, 6.564], [6.005, 5.307, 8.156], [9.253, 5.872, 7.099], [6.179, 4.856, 11.983], [7.097, 3.682, 9.827], [2.183, 1.842, 8.345], [8.112, 10.235, 8.007], [0.698, 2.908, 6.424], [5.877, 9.334, 9.723], [9.8, 2.844, 7.272], [0.186, 6.266, 10.429], [1.008, 1.732, 9.478], [5.594, 0.103, 7.538], [3.964, 3.272, 12.211], [8.965, 2.763, 11.338], [1.512, 9.627, 8.013], [5.484, 8.893, 11.269], [10.091, 1.973, 8.608], [9.357, 7.078, 9.981], [4.348, 3.79, 9.793], [7.318, 10.379, 5.552], [7.124, 1.089, 9.776], [5.562, 3.49, 12.603], [3.936, 9.079, 11.906], [7.854, 5.862, 6.267], [1.434, 7.113, 6.25], [9.251, 10.467, 12.23], [2.644, 8.242, 9.966], [1.994, 0.681, 5.984], [9.397, 4.352, 7.638], [10.339, 9.846, 11.238], [1.132, 1.816, 15.576], [3.129, 3.617, 10.838], [0.575, 4.781, 12.602], [5.684, 7.288, 11.336], [5.011, 2.874, 6.349], [5.503, 6.865, 6.049], [4.252, 7.87, 6.057], [6.445, 9.675, 12.252], [2.676, 1.427, 15.212], [0.513, 0.436, 10.25], [9.069, 6.907, 8.362], [4.816, 9.271, 5.341], [9.658, 8.63, 10.364], [2.063, 7.019, 12.276], [6.867, 6.333, 11.873], [2.5, 8.381, 8.405], [2.096, 2.129, 6.74], [8.59, 2.023, 6.542], [2.474, 8.44, 11.555], [5.71, 4.23, 5.768], [5.738, 3.947, 9.032], [1.252, 5.772, 11.534], [8.106, 6.459, 10.825], [7.51, 2.374, 10.669], [2.471, 5.07, 10.764], [1.685, 7.072, 7.869], [0.053, 6.23, 6.131], [9.991, 10.393, 6.258], [1.025, 9.971, 6.483], [5.682, 3.419, 14.178], [6.66, 10.376, 8.72], [6.28, 5.552, 6.555], [3.852, 8.416, 7.524], [5.303, 1.534, 5.467], [3.381, 3.003, 6.315], [5.571, 2.79, 7.894], [1.128, 8.597, 5.655], [0.54, 2.683, 14.318], [5.718, 0.02, 5.914], [2.946, 6.941, 5.564], [2.835, -0.226, 18.675], [6.574, -0.017, 16.508], [6.305, 8.848, 22.593], [10.021, 4.84, 18.482], [8.08, -0.355, 20.818], [6.302, 3.601, 22.594], [8.921, 4.739, 14.041], [8.055, 3.275, 24.405], [8.055, 8.526, 24.406], [4.553, 4.715, 22.888], [8.163, 9.218, 17.215], [1.173, -0.263, 20.789], [9.766, 1.046, 20.31], [9.803, 8.849, 22.59], [1.061, 0.832, 24.353], [8.053, 9.964, 22.88], [9.752, 5.901, 20.24], [2.994, 1.048, 20.34], [4.57, 2.179, 15.381], [9.807, 0.874, 22.399], [4.555, 0.832, 24.352], [2.801, 3.602, 22.595], [5.11, 9.063, 16.975], [7.866, 1.615, 16.72], [4.555, 9.963, 22.881], [4.54, -0.33, 20.734], [1.052, 3.273, 24.413], [6.427, -0.02, 18.79], [7.986, 4.985, 20.767], [6.304, 6.125, 22.403], [2.803, 7.379, 23.984], [6.092, 7.996, 19.801], [2.803, 2.126, 23.98], [1.224, 8.967, 19.127], [9.804, 2.128, 23.981], [1.327, 2.202, 19.897], [7.56, 0.357, 13.353], [1.049, 8.526, 24.407], [1.054, 4.713, 22.887], [7.952, 9.007, 19.17], [5.131, 1.376, 16.986], [2.806, 0.879, 22.392], [8.161, 2.112, 20.707], [2.683, 6.006, 20.186], [4.55, 3.273, 24.408], [6.323, 6.037, 20.147], [4.639, 9.133, 18.922], [9.807, 3.598, 22.594], [8.047, 0.836, 24.35], [7.934, 4.544, 16.487], [1.06, 6.085, 24.356], [1.052, 9.965, 22.879], [5.433, 5.776, 18.344], [2.808, 6.129, 22.4], [2.802, 8.853, 22.598], [9.803, 6.124, 22.403], [8.056, 6.084, 24.358], [6.73, 3.04, 18.822], [6.357, 1.431, 20.294], [6.302, 0.875, 22.394], [4.555, 8.522, 24.406], [6.305, 7.376, 23.985], [1.148, 2.882, 16.852], [1.02, 4.744, 20.687], [9.804, 7.381, 23.982], [4.518, 5.304, 20.76], [0.823, 7.248, 20.093], [6.302, 2.127, 23.978], [8.056, 4.714, 22.885], [4.554, 6.082, 24.362], [5.854, 0.626, 14.644], [4.511, 2.252, 20.306], [4.01, 3.964, 16.21], [7.348, 6.709, 13.367], [7.733, 5.916, 15.099], [2.44, 4.821, 18.524], [0.961, 3.601, 18.646], [8.152, 3.093, 17.719], [3.177, 7.733, 19.27], [0.859, 5.853, 15.195], [9.715, 2.367, 18.638], [0.378, 8.399, 14.636], [9.636, 3.278, 13.135], [5.885, 6.182, 15.574], [8.212, 9.868, 14.902], [2.91, 9.241, 15.492], [9.859, 9.919, 19.095], [0.624, 8.572, 17.248], [8.909, 7.131, 15.756], [8.429, 7.106, 19.426], [8.434, 2.14, 13.872], [9.829, 9.178, 15.888], [0.294, 0.447, 15.85], [1.228, 9.363, 11.989], [4.501, 5.653, 16.724], [3.098, 6.732, 16.214], [6.464, 2.241, 11.958]]}, "run_times": ["melt and quench of 2 cells with the learned potential PET-MAD, 64 runs (169 atoms): 2,035 to 5,130 s each on 4 vCPUs (AMD EPYC, Intel Xeon).", "r²SCAN relaxation, 128 runs (169 atoms): 124 to 1,449 s each on 16 vCPUs (AMD EPYC, Intel Xeon).", "HSE06 single point, 4 runs (169 atoms): 440 to 736 s each on 16 vCPUs (AMD EPYC, Intel Xeon)."]}